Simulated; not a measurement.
{"formula": "Sr3Fe2TeO9", "space_group": "P-3c1", "property": "altermagnetism and spin splitting", "method": {"name": "r²SCAN+U (U = 2.5 eV on Fe)", "program": "dft", "known_error": "Its classing of a given order agreed with a second analysis for all 137 antiferromagnets in our tests, so it is as sure as the calculated order and structure."}, "notes": ["The values leave out spin–orbit coupling.", "The remaining notes are on the crystal's structure and ground state.", "In our tests on oxides, the gap in r²SCAN with a U missed measured ones by 0.5 eV on average, and was about as often too wide as too narrow.", "r²SCAN+U can choose the wrong magnetic order, or give one to a crystal that really has none."], "structure": {"cell": {"a": 5.596, "c": 13.686}, "sites": [["Sr", "2a", 0, 0, 0.25], ["Sr", "4d", "1/3", "2/3", 0.0886], ["Fe", "4d", "1/3", "2/3", 0.3246], ["Te", "2b", 0, 0, 0], ["O", "6f", 0.4642, 0, 0.25], ["O", "12g", 0.1238, 0.3227, 0.9197]], "relaxed_in": "r²SCAN+U (U = 2.5 eV on Fe)", "starting_structure": "a calculated one from the Open Quantum Materials Database"}, "values": {"is_altermagnet": false, "largest_spin_moment_within_a_sphere_μB": 3.84, "best_other_order_less_best_altermagnet_meV_per_magnetic_atom": -11}, "ground_state": {"method": "r²SCAN+U", "program": "dft", "energy_above_hull_meV_per_atom": 0, "magnetic_order": "antiferromagnetic"}, "notes_on_the_results": {"notes": ["In the calculated order, spins are opposed in all of the Fe–Fe pairs at 3.82 Å. The real crystal's pattern can be another.", "It isn't an altermagnet, since an inversion takes one spin's atoms to the other's, which makes the two spins' bands the same at every k-point. Of the orders that were searched, the best altermagnet lies 11 meV per Fe higher. That compares the best order of each sort on the structure and k-points of the search's rougher runs, and so leaves out what each gains by relaxing."]}}